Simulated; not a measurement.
{"series": "N in place of the Si on the dangling bonds in a stack of HfO₂ on Si(001)", "what_changes": "the site", "about": "These values are gathered from the members' own records, and the series may have further members that aren't given here. A pair of members is compared in the methods that have both. The methods disagree on it if two put it in opposite orders, each by more than any stated margin, and it's otherwise too close to tell if one is within that margin. Signs are counted likewise. A percentage is null where the mean size is within the margin. Agreement between methods doesn't show that they're right.", "quantities": [{"quantity": "the energy that passivation takes up, in eV, with atoms exchanged with their elements and the Fermi level at mid-gap in Si", "methods_and_checks": ["Plane-wave PAW DFT, with waves that fade out about a cutoff of 510 eV and end at 561, the one k-point (¼, ¼, ¼) and 0.01 eV of Gaussian smearing. The meta-GGA r²SCAN and the screened hybrid HSE06 each relaxed all the atoms, at a fixed lattice. The learned potential PET-MAD proposed the forms. Each defect is in its lowest held charge, and a group such as OH is whole unless a note says otherwise. A layer's band edges are calculated apart, in the same functional on a k-mesh, and lined up by the potential at its inner atoms. They are the bulk material's, and lack a thin layer's confinement, though a monolayer's are those of the lone sheet. A crystal's have r²SCAN's shift from spin–orbit coupling, which nothing else has, and a glass's lie in the tails of its bands. Against 10 measured activation energies of H₂'s reaction with dangling bonds and of the H's loss, with zero-point terms, HSE06 was 0.35 eV off on average (16% of their size). That missed our marks, but beat predicting no change between like cases. The others' mean misses were: HISS 0.36 eV (17%), r²SCAN 0.39 eV (18%). At the Si and Ge of a channel, its barriers counted from H₂ in the gas were on average 0.33 eV too low (21%), and its energies to free an H atom 0.48 eV too high (18%). Some of the measured barriers count from H₂ dissolved in the oxide, which could move that first error by 0.1 eV (6%) either way. Those are all in Si, SiGe, SiC or SiO₂, and no other material's, passivant's or step's energy was checked. r²SCAN's anharmonic X–H stretches were on average 2.6% from 12 measured ones, some of them on free surfaces. That failed our check, as it did no better between like cases than predicting no change. Against 10 measured levels of dangling bonds at Si and SiC under SiO₂, HSE06 was 0.58 eV off on average (28% of the gap). That failed our check, as it did no better between like cases than predicting no change. On Si its +1/0 levels were on average 0.31 eV too low (28%), and its 0/−1 levels 0.13 eV too high (12%). On SiC those of a C adatom over a second-layer C, which may not be the measured centre, were 2.01 eV too high (62%). Against 46 measured levels of main-group defects in bulk crystals, placed in the middle of such stacks' channels, HSE06 gave a value for 43, and was 0.13 eV off on average (7% of the gap). That missed our marks, but beat predicting no change between like cases. Against 24 measured levels of transition metals placed likewise, HSE06 was 0.18 eV off on average (13% of the gap). That passed our check. Against 9 measured levels in insulators, which are less surely assigned, HSE06 gave a value for 7, and was 0.54 eV off on average (8% of the insulator's calculated gap), mostly too low. That missed our marks, but beat predicting no change between like cases. Against 36 measured valence offsets at insulators, HSE06 was 0.73 eV off on average (36% of their size), mostly too low. That missed our marks, but beat predicting no change between like cases. HSE06's isotropic hyperfine couplings were a median of 22% from 9 measured ones. That missed our marks, but beat predicting no change between like cases. For HfO₂ on Si(001), the HSE06 barrier for holes from Si into amorphous HfO₂, as a mean over its interfaces, is 0.20 eV (8%) under the median of 6 laboratories' measurements, which span 0.6 eV. For HfO₂ on Si(001), the HSE06 barrier for electrons from the valence edge of Si into amorphous HfO₂, as a mean over its interfaces, is 0.07 eV (2%) under one laboratory's measurement. "], "members": [{"member": "a dangling bond on Si, backed by three Si, at H111, 0.6 Å into the Si from interface 1, the upper (001) face of Si under HfO₂", "note": "Bare: In r²SCAN charge +1 lies 0.39 eV lower, by its relaxation alone, once the defect has moved to a site nearby, which isn't counted here.", "HSE06": -0.68, "HISS": -0.6, "r²SCAN": -0.79}, {"member": "a dangling bond on Si, backed by three Si, at H124, 0.7 Å into the Si from interface 2, the lower (001) face of Si under HfO₂", "note": "At mid-gap HSE06 has the charge −1 when bare, and 0 with the passivant. With the passivant: In HSE06's charge −1 and −2 every held start rebonded, so that the defect left the site at which it was made, or spread into the glass. A level to a charge that stayed includes that rearrangement, which needn't be undone when the carrier returns.", "HSE06": -0.48, "HISS": -0.6, "r²SCAN": -0.45}], "agreement": {"margin": 0.05, "all methods": {"on_each_member's_sign": {"agree": 2, "disagree": 0}, "on_each_pair's_order": {"agree": 0, "disagree": 0, "too_close_to_tell": 1}}, "HISS against HSE06": {"on_each_member's_sign": {"agree": 2, "disagree": 0}, "on_each_pair's_order": {"agree": 0, "disagree": 0, "too_close_to_tell": 1}, "mean_difference": -0.02, "mean_absolute_difference_as_percent_of_the_mean_size": 17.2, "mean_absolute_difference_in_changes_between_members_as_percent_of_their_mean_size": 100.0}, "r²SCAN against HSE06": {"on_each_member's_sign": {"agree": 2, "disagree": 0}, "on_each_pair's_order": {"agree": 1, "disagree": 0}, "mean_difference": -0.04, "mean_absolute_difference_as_percent_of_the_mean_size": 12.1, "mean_absolute_difference_in_changes_between_members_as_percent_of_their_mean_size": 70.0}}}, {"quantity": "the level 0/−1 with the passivant, in eV over the valence edge of Si", "methods_and_checks": ["Plane-wave PAW DFT, with waves that fade out about a cutoff of 510 eV and end at 561, the one k-point (¼, ¼, ¼) and 0.01 eV of Gaussian smearing. The meta-GGA r²SCAN and the screened hybrid HSE06 each relaxed all the atoms, at a fixed lattice. The learned potential PET-MAD proposed the forms. Each defect is in its lowest held charge, and a group such as OH is whole unless a note says otherwise. A layer's band edges are calculated apart, in the same functional on a k-mesh, and lined up by the potential at its inner atoms. They are the bulk material's, and lack a thin layer's confinement, though a monolayer's are those of the lone sheet. A crystal's have r²SCAN's shift from spin–orbit coupling, which nothing else has, and a glass's lie in the tails of its bands. Against 10 measured activation energies of H₂'s reaction with dangling bonds and of the H's loss, with zero-point terms, HSE06 was 0.35 eV off on average (16% of their size). That missed our marks, but beat predicting no change between like cases. The others' mean misses were: HISS 0.36 eV (17%), r²SCAN 0.39 eV (18%). At the Si and Ge of a channel, its barriers counted from H₂ in the gas were on average 0.33 eV too low (21%), and its energies to free an H atom 0.48 eV too high (18%). Some of the measured barriers count from H₂ dissolved in the oxide, which could move that first error by 0.1 eV (6%) either way. Those are all in Si, SiGe, SiC or SiO₂, and no other material's, passivant's or step's energy was checked. r²SCAN's anharmonic X–H stretches were on average 2.6% from 12 measured ones, some of them on free surfaces. That failed our check, as it did no better between like cases than predicting no change. Against 10 measured levels of dangling bonds at Si and SiC under SiO₂, HSE06 was 0.58 eV off on average (28% of the gap). That failed our check, as it did no better between like cases than predicting no change. On Si its +1/0 levels were on average 0.31 eV too low (28%), and its 0/−1 levels 0.13 eV too high (12%). On SiC those of a C adatom over a second-layer C, which may not be the measured centre, were 2.01 eV too high (62%). Against 46 measured levels of main-group defects in bulk crystals, placed in the middle of such stacks' channels, HSE06 gave a value for 43, and was 0.13 eV off on average (7% of the gap). That missed our marks, but beat predicting no change between like cases. Against 24 measured levels of transition metals placed likewise, HSE06 was 0.18 eV off on average (13% of the gap). That passed our check. Against 9 measured levels in insulators, which are less surely assigned, HSE06 gave a value for 7, and was 0.54 eV off on average (8% of the insulator's calculated gap), mostly too low. That missed our marks, but beat predicting no change between like cases. Against 36 measured valence offsets at insulators, HSE06 was 0.73 eV off on average (36% of their size), mostly too low. That missed our marks, but beat predicting no change between like cases. HSE06's isotropic hyperfine couplings were a median of 22% from 9 measured ones. That missed our marks, but beat predicting no change between like cases. For HfO₂ on Si(001), the HSE06 barrier for holes from Si into amorphous HfO₂, as a mean over its interfaces, is 0.20 eV (8%) under the median of 6 laboratories' measurements, which span 0.6 eV. For HfO₂ on Si(001), the HSE06 barrier for electrons from the valence edge of Si into amorphous HfO₂, as a mean over its interfaces, is 0.07 eV (2%) under one laboratory's measurement. "], "members": [{"member": "a dangling bond on Si, backed by three Si, at H111, 0.6 Å into the Si from interface 1, the upper (001) face of Si under HfO₂", "note": "Bare: In r²SCAN charge +1 lies 0.39 eV lower, by its relaxation alone, once the defect has moved to a site nearby, which isn't counted here.", "HSE06": 1.38}, {"member": "a dangling bond on Si, backed by three Si, at H124, 0.7 Å into the Si from interface 2, the lower (001) face of Si under HfO₂", "note": "In HSE06 these two charges are never the lowest together. With the passivant: In HSE06's charge −1 and −2 every held start rebonded, so that the defect left the site at which it was made, or spread into the glass. A level to a charge that stayed includes that rearrangement, which needn't be undone when the carrier returns.", "HSE06": 1.73, "HISS": 1.97, "TASK": 1.23, "r²SCAN": 1.24}], "agreement": {"margin": 0.05}}, {"quantity": "the level −1/−2 with the passivant, in eV over the valence edge of Si", "methods_and_checks": ["Plane-wave PAW DFT, with waves that fade out about a cutoff of 510 eV and end at 561, the one k-point (¼, ¼, ¼) and 0.01 eV of Gaussian smearing. The meta-GGA r²SCAN and the screened hybrid HSE06 each relaxed all the atoms, at a fixed lattice. The learned potential PET-MAD proposed the forms. Each defect is in its lowest held charge, and a group such as OH is whole unless a note says otherwise. A layer's band edges are calculated apart, in the same functional on a k-mesh, and lined up by the potential at its inner atoms. They are the bulk material's, and lack a thin layer's confinement, though a monolayer's are those of the lone sheet. A crystal's have r²SCAN's shift from spin–orbit coupling, which nothing else has, and a glass's lie in the tails of its bands. Against 10 measured activation energies of H₂'s reaction with dangling bonds and of the H's loss, with zero-point terms, HSE06 was 0.35 eV off on average (16% of their size). That missed our marks, but beat predicting no change between like cases. The others' mean misses were: HISS 0.36 eV (17%), r²SCAN 0.39 eV (18%). At the Si and Ge of a channel, its barriers counted from H₂ in the gas were on average 0.33 eV too low (21%), and its energies to free an H atom 0.48 eV too high (18%). Some of the measured barriers count from H₂ dissolved in the oxide, which could move that first error by 0.1 eV (6%) either way. Those are all in Si, SiGe, SiC or SiO₂, and no other material's, passivant's or step's energy was checked. r²SCAN's anharmonic X–H stretches were on average 2.6% from 12 measured ones, some of them on free surfaces. That failed our check, as it did no better between like cases than predicting no change. Against 10 measured levels of dangling bonds at Si and SiC under SiO₂, HSE06 was 0.58 eV off on average (28% of the gap). That failed our check, as it did no better between like cases than predicting no change. On Si its +1/0 levels were on average 0.31 eV too low (28%), and its 0/−1 levels 0.13 eV too high (12%). On SiC those of a C adatom over a second-layer C, which may not be the measured centre, were 2.01 eV too high (62%). Against 46 measured levels of main-group defects in bulk crystals, placed in the middle of such stacks' channels, HSE06 gave a value for 43, and was 0.13 eV off on average (7% of the gap). That missed our marks, but beat predicting no change between like cases. Against 24 measured levels of transition metals placed likewise, HSE06 was 0.18 eV off on average (13% of the gap). That passed our check. Against 9 measured levels in insulators, which are less surely assigned, HSE06 gave a value for 7, and was 0.54 eV off on average (8% of the insulator's calculated gap), mostly too low. That missed our marks, but beat predicting no change between like cases. Against 36 measured valence offsets at insulators, HSE06 was 0.73 eV off on average (36% of their size), mostly too low. That missed our marks, but beat predicting no change between like cases. HSE06's isotropic hyperfine couplings were a median of 22% from 9 measured ones. That missed our marks, but beat predicting no change between like cases. For HfO₂ on Si(001), the HSE06 barrier for holes from Si into amorphous HfO₂, as a mean over its interfaces, is 0.20 eV (8%) under the median of 6 laboratories' measurements, which span 0.6 eV. For HfO₂ on Si(001), the HSE06 barrier for electrons from the valence edge of Si into amorphous HfO₂, as a mean over its interfaces, is 0.07 eV (2%) under one laboratory's measurement. "], "members": [{"member": "a dangling bond on Si, backed by three Si, at H111, 0.6 Å into the Si from interface 1, the upper (001) face of Si under HfO₂", "note": "Bare: In r²SCAN charge +1 lies 0.39 eV lower, by its relaxation alone, once the defect has moved to a site nearby, which isn't counted here.", "HSE06": 1.83}, {"member": "a dangling bond on Si, backed by three Si, at H124, 0.7 Å into the Si from interface 2, the lower (001) face of Si under HfO₂", "note": "In HSE06 these two charges are never the lowest together. With the passivant: In HSE06's charge −1 and −2 every held start rebonded, so that the defect left the site at which it was made, or spread into the glass. A level to a charge that stayed includes that rearrangement, which needn't be undone when the carrier returns.", "HSE06": 0.82, "HISS": 1.2, "TASK": 0.63, "r²SCAN": 0.6}], "agreement": {"margin": 0.05}}]}